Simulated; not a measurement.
{"material": "amorphous Hf₅₃Zr₄₇ oxide", "family": "amorphous high-κ oxides", "design": {"base": "Hf", "second": "Zr", "second_percent": 47, "third": null, "third_percent": 0, "fourth": null, "fourth_percent": 0, "nitrogen": 0}, "nominal_atomic_percent": {"Hf": 17.67, "O": 66.67, "Zr": 15.67}, "method": "One cell of this glass, which learned potentials quenched from the melt and DFT then relaxed. One cell's values scatter about the glass's. Springs kept the hot anions from pairing. So fast a quench leaves more disorder than a real glass has, and the composition may really crystallise or unmix. VASP then calculated the cells in r²SCAN+rVV10 at one k-point, without spin. A cell counts as relaxed if no force is over 0.15 eV/Å. A learned potential proposes how the ions follow a strain or a field, and directions in which it slides are pinned. That can leave one cell's modulus a fifth too high. The moduli are Voigt's averages, an upper bound. Neighbours are counted within 1.32 times the cation's usual distance to its three nearest anions, and their means are over the cations. The mean bond length averages each kind of bond's median. The formation energy is from the elements' crystals and molecules, whose runs had their own cutoff and k-meshes, with no correction. The electrons' responses are plain r²SCAN's. The spectrum is of independent electrons on a finer mesh, with the empty bands raised by HSE06's shift. Tauc's line is fitted where α is 30,000 to 200,000 per cm, and no gap is given where it ends well below the cells' lowest transitions. The index is at 633 nm, from ε∞ in a finite field, with that spectrum's dispersion.", "check_against_measurements": {"summary": "Against measurements on dense films and bulk glasses of oxides and oxynitrides, this method's mean error, and its root-mean-square error in a change, were: density 1% low and 5% (45 cases); Young's modulus 18% low and 21% (29 cases); index 1% high and 3% (34 cases); dielectric constant κ 3% low and 37% (76 cases); Tauc gap 13% low and 23% (31 cases, and 1 with no value). Over amorphous materials of all sorts, they were 1% high and 2% for 50 bond lengths, and 1% high and 13% for 53 coordination numbers. No formation energy or thermal conductivity was compared.", "properties": {"density": {"bar": "met", "least_change_taken_as_resolved": "12%"}, "Young's modulus": {"bar": "missed, with an error in a change of 21% (23% among films), against a bar of 11% and 64% for predicting no change", "least_change_taken_as_resolved": "26%"}, "refractive index": {"bar": "missed, with an error in a change of 4.1% among films, against a bar of 3.5% and 19% for predicting no change", "least_change_taken_as_resolved": "7%"}, "dielectric constant κ": {"bar": "missed, with an error in a change of 37% (45% among films), against a bar of 15% and 90% for predicting no change", "least_change_taken_as_resolved": "57%"}, "Tauc gap": {"bar": "missed, with an error in a change of 23%, against a bar of 9% and 39% for predicting no change", "least_change_taken_as_resolved": "26%"}, "mean bond length": {"bar": "missed, with an error in a change of 2.7% among films, against a bar of 2% and 22% for predicting no change", "least_change_taken_as_resolved": "4%"}, "mean coordination number": {"bar": "missed, with an error in a change of 13% (15% among films), against a bar of 10% and 69% for predicting no change", "least_change_taken_as_resolved": "17%"}}}, "known_limit": "In the comparison with measurements, five of nine films with much La or Zr had a calculated κ of 1.6 to 1.8 times the measured one, though two of LaLuO₃ had a third too little. So a rise in κ that comes from adding either may not be real.", "atoms_in_the_cell": {"Hf": 18, "O": 68, "Zr": 16}, "density_g_per_cm3": 7.667, "youngs_modulus_gpa": 146.136, "mean_coordination": 6.5, "mean_bond_length_angstrom": 2.112, "formation_energy_ev_per_atom": -3.698, "bulk_modulus_gpa": 131.945, "shear_modulus_gpa": 55.548, "failures": [], "structure_from_the_learned_potential": {"cubic_cell_side_angstrom": 10.812, "positions_angstrom": {"Hf": [[9.953, 4.221, 0.762], [9.378, 0.849, 8.862], [7.147, 6.121, 0.396], [2.416, 1.18, 3.297], [1.117, 3.732, 8.374], [8.969, 5.192, 8.462], [2.646, 6.937, 7.055], [5.668, 8.343, 6.329], [7.289, 10.421, 0.49], [4.418, 2.617, 8.117], [5.494, 1.463, 3.103], [10.503, 8.185, 6.531], [4.476, 9.154, 3.519], [10.3, 4.984, 5.224], [2.22, 3.339, 1.115], [3.947, 0.452, 0.336], [5.225, 4.592, 2.638], [4.135, 5.354, 10.174]], "O": [[0.482, 0.54, 3.334], [1.906, 3.097, 3.17], [10.243, 8.307, 10.216], [7.773, 10.31, 9.355], [4.558, 6.589, 6.437], [7.757, 8.295, 0.354], [2.568, 10.108, 4.375], [0.902, 4.919, 1.542], [2.115, 1.144, 1.181], [6.642, 3.08, 2.638], [9.575, 6.855, 5.253], [8.397, 1.505, 10.601], [8.55, 8.121, 3.142], [0.408, 2.644, 0.397], [2.556, 2.313, 7.6], [5.278, 6.998, 10.63], [9.99, 2.928, 5.124], [1.377, 10.404, 7.278], [4.423, 2.041, 10.062], [3.456, 5.21, 1.415], [8.8, 1.017, 6.872], [3.735, 8.832, 7.38], [8.927, 10.312, 1.694], [4.752, 9.926, 5.322], [9.349, 7.088, 7.794], [9.394, 2.627, 2.083], [1.458, 7.752, 5.531], [8.928, 0.849, 4.121], [7.806, 4.336, 7.121], [10.676, 2.21, 8.205], [1.666, 1.611, 5.369], [3.278, 6.826, 9.08], [6.057, 1.189, 0.928], [10.271, 9.624, 5.02], [10.578, 4.691, 9.677], [1.058, 7.771, 8.059], [7.074, 6.83, 6.129], [4.145, 2.666, 2.04], [3.712, 4.944, 3.973], [2.542, 4.029, 9.926], [4.652, 3.53, 6.26], [7.303, 9.792, 5.895], [6.638, 2.092, 8.444], [6.307, 4.86, 4.546], [0.528, 9.496, 1.701], [6.402, 10.358, 2.923], [9.12, 6.118, 1.099], [4.782, 0.757, 7.305], [6.237, 8.544, 8.274], [5.172, 4.488, 8.655], [3.984, 1.714, 4.53], [0.405, 7.229, 2.802], [5.313, 9.762, 0.027], [2.336, 4.878, 7.003], [6.687, 1.751, 4.864], [6.495, 6.141, 2.337], [1.311, 5.088, 4.594], [10.786, 0.154, 10.172], [5.959, 7.992, 4.181], [10.574, 4.794, 7.168], [7.573, 6.446, 9.268], [4.027, 0.007, 2.374], [2.898, 9.892, 9.943], [5.755, 4.456, 0.465], [8.126, 4.221, 10.402], [9.856, 9.645, 7.996], [2.991, 7.862, 3.05], [8.847, 4.843, 3.772]], "Zr": [[9.775, 8.116, 1.364], [6.676, 2.701, 10.386], [6.802, 0.858, 6.623], [4.541, 8.501, 9.387], [10.593, 0.83, 1.345], [2.832, 3.612, 5.269], [3.063, 0.117, 6.335], [0.967, 9.475, 9.151], [1.004, 9.011, 3.642], [8.064, 9.864, 3.963], [2.07, 5.976, 2.903], [8.352, 2.844, 3.781], [6.017, 5.05, 6.557], [10.495, 1.0, 5.503], [8.389, 8.356, 9.076], [7.588, 6.52, 4.168]]}}, "structure_relaxed_by_dft": {"cubic_cell_side_angstrom": 10.765, "positions_angstrom": {"Hf": [[9.907, 4.172, 0.764], [9.214, 0.866, 8.841], [7.116, 6.116, 0.388], [2.409, 1.194, 3.277], [1.1, 3.657, 8.278], [8.949, 5.205, 8.426], [2.608, 6.9, 7.02], [5.634, 8.27, 6.28], [7.225, 10.336, 0.585], [4.374, 2.626, 8.136], [5.498, 1.436, 3.086], [10.456, 8.2, 6.488], [4.453, 9.153, 3.546], [10.268, 5.015, 5.19], [2.24, 3.322, 1.058], [3.929, 0.45, 0.336], [5.233, 4.552, 2.626], [4.104, 5.362, 10.125]], "O": [[0.581, 0.388, 3.188], [1.872, 3.098, 3.101], [10.145, 8.29, 10.136], [7.72, 10.281, 9.397], [4.537, 6.511, 6.479], [7.704, 8.255, 0.38], [2.637, 10.045, 4.411], [0.909, 4.908, 1.483], [2.136, 1.152, 1.143], [6.665, 3.036, 2.592], [9.51, 6.863, 5.229], [8.358, 1.562, 10.592], [8.49, 8.105, 3.122], [0.434, 2.626, 0.334], [2.536, 2.212, 7.534], [5.257, 6.993, 10.556], [9.935, 2.987, 5.216], [1.308, 10.351, 7.218], [4.338, 2.107, 10.099], [3.444, 5.182, 1.387], [8.547, 1.01, 6.907], [3.698, 8.788, 7.26], [8.919, 10.295, 1.729], [4.895, 10.035, 5.343], [9.302, 7.095, 7.747], [9.432, 2.61, 2.111], [1.446, 7.696, 5.492], [9.036, 0.92, 4.206], [7.822, 4.299, 7.109], [10.623, 2.064, 7.858], [1.626, 1.622, 5.303], [3.236, 6.831, 9.042], [5.995, 1.167, 0.929], [10.257, 9.617, 4.986], [10.514, 4.551, 9.595], [1.04, 7.75, 8.022], [7.042, 6.776, 6.122], [4.14, 2.664, 2.069], [3.724, 4.918, 3.955], [2.532, 4.017, 9.798], [4.657, 3.475, 6.273], [7.353, 9.642, 5.824], [6.527, 2.071, 8.45], [6.324, 4.779, 4.533], [0.578, 9.367, 1.561], [6.42, 10.266, 2.895], [9.112, 6.089, 1.053], [4.692, 0.714, 7.426], [6.199, 8.578, 8.213], [5.189, 4.48, 8.65], [3.973, 1.733, 4.528], [0.388, 7.189, 2.818], [5.279, 9.698, 0.038], [2.355, 4.798, 6.999], [6.684, 1.666, 4.804], [6.492, 6.113, 2.33], [1.336, 5.06, 4.586], [10.703, 0.213, 10.076], [5.793, 7.855, 4.193], [10.571, 4.828, 7.142], [7.507, 6.437, 9.2], [4.013, 0.017, 2.369], [2.873, 9.868, 9.865], [5.715, 4.463, 0.478], [8.08, 4.235, 10.367], [9.766, 9.661, 7.945], [2.962, 7.864, 3.008], [8.844, 4.844, 3.717]], "Zr": [[9.738, 8.063, 1.364], [6.618, 2.715, 10.36], [6.603, 0.711, 6.542], [4.497, 8.492, 9.326], [10.591, 0.824, 1.307], [2.849, 3.581, 5.237], [3.019, 0.152, 6.35], [0.912, 9.435, 9.147], [1.048, 8.997, 3.581], [8.178, 9.892, 3.961], [2.059, 5.944, 2.876], [8.358, 2.837, 3.804], [6.016, 5.0, 6.559], [10.429, 1.098, 5.799], [8.31, 8.339, 9.018], [7.558, 6.503, 4.15]]}}, "run_times": ["melt and quench on the learned potential PET-MAD-S 1.6 (with VASP's single points, to correct its pressure), 4 runs (102 atoms): 6,492 to 8,487 s each on 4 vCPUs (AMD EPYC, Intel Xeon).", "r²SCAN+rVV10 relaxation in VASP, 6 runs (102 atoms): 265 to 737 s each on 16 vCPUs (AMD EPYC, Intel Xeon).", "r²SCAN response to a field in VASP, 4 runs (102 atoms): 1,062 to 2,627 s each on 16 vCPUs (AMD EPYC, Intel Xeon).", "r²SCAN+rVV10 force constants in VASP, 4 runs (102 atoms): 461 to 598 s each on 16 vCPUs (Intel Xeon).", "r²SCAN+rVV10 elastic constants in VASP, 6 runs (102 atoms): 840 to 8,031 s each on 16 vCPUs (AMD EPYC, Intel Xeon).", "HSE06 levels in VASP, 4 runs (102 atoms): 199 to 221 s each on 16 vCPUs (AMD EPYC).", "r²SCAN optical spectrum in VASP, 4 runs (102 atoms): 927 to 1,144 s each on 16 vCPUs (AMD EPYC).", "melt and quench on the learned potential PET-MAD-S 1.6, 2 runs (102 atoms): 3,666 to 9,513 s each on 4 vCPUs (AMD EPYC, Intel Xeon)."]}